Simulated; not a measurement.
{"formula": "Na2MnSnI6", "space_group": "R3", "property": "refractive index and optical absorption", "method": {"name": "r²SCAN+U+rVV10 by independent particles, moved to HSE06's gap, without excitons, local fields, phonons or spin–orbit coupling", "program": "dft", "known_error": "We have no test on magnets, and in our tests on 54 other crystals with direct gaps over 1.2 eV, it missed the refractive index measured below the gap by 3% on average."}, "notes": ["In a magnet one shift for all transitions is crude, and those within an ion's own shell, which colour many such crystals, are missing. If p, d or f levels of I form a band edge, spin–orbit coupling mixes them, which can brighten a weak or forbidden transition, though not one that parity forbids.", "Spin–orbit coupling, which is left out, narrows the band gap by an estimated 0.13 eV, and may move the onsets by as much.", "The onsets share the error of HSE06's gap. We have no test on such magnets, and in our tests on 44 magnetic insulators of 3d metals HSE06 missed the measured gap by 0.7 eV on average.", "The remaining notes are on the crystal's structure and ground state.", "In our tests on five chlorides and bromides, the gap in r²SCAN with a U was up to 1.5 eV too narrow.", "With spin–orbit coupling a gap in r²SCAN+U+rVV10 is usually too narrow, so it needn't be nearer the real one than the gap without.", "r²SCAN+U+rVV10 can choose the wrong magnetic order, or give one to a crystal that really has none."], "caution": "Some of these results are doubtful; see the notes after them.", "values": {"refractive_index_at_long_wavelengths": 2.24, "electronic_permittivity": 5.01, "refractive_index_at_589_nm": 2.41, "refractive_index_at_589_nm_by_polarisation": {"across c": 2.4, "along c": 2.43}, "birefringence_at_long_wavelengths": 0.015, "birefringence_at_589_nm": 0.024, "abbe_number": 8.3, "onset_of_direct_absorption_at_1_per_μm_eV": 3.08, "onset_above_band_gap_eV": 0.15, "onset_of_direct_absorption_at_10_per_μm_eV": 3.22, "direct_absorption_at_589_nm_per_μm": 0, "efficiency_of_an_ideal_solar_cell_0.5_μm_thick_by_direct_absorption_percent": 3.7}, "structure": {"cell": {"a": 7.74, "c": 21.05}, "sites": [["Na", "3a", 0, 0, 0], ["Na", "3a", 0, 0, 0.4942], ["Mn", "3a", 0, 0, 0.6846], ["Sn", "3a", 0, 0, 0.1866], ["I", "9b", 0.0094, 0.3615, 0.4252], ["I", "9b", 0.0341, 0.6764, 0.2648]], "relaxed_in": "r²SCAN+U+rVV10 (U = 1.7 eV on Mn)", "starting_structure": "a calculated one from the Alexandria database"}, "ground_state": {"method": "r²SCAN+U+rVV10", "program": "dft", "energy_above_hull_meV_per_atom": 46, "magnetic_order": "antiferromagnetic"}, "notes_on_the_results": {"notes": ["Every transition is moved up by 0.42 eV, which makes the least direct gap 2.99 eV, as in HSE06. The band gap in HSE06 is 2.93 eV, and without phonons nothing is absorbed between the two.", "The transition across r²SCAN+U+rVV10's least direct gap is forbidden or nearly so: its Kane energy 2|p|²/m is under 0.01 eV. The first transition at that point whose mean Kane energy is 1 eV or more lies 0.28 eV higher.", "The polarisations' onsets lie close together: their spread, from where one reaches 1 per μm to where all do, is 0.06 eV.", "Up to 10 eV, the mean ε₂, smoothed by 0.1 eV, has peaks of 6.8 at 4.7 eV and 5.9 at 7.9 eV.", "Sunlight (AM1.5G) offers 2.3 mA/cm² above the band gap of 2.93 eV, of which a film 500 nm thick on a mirror, with no reflection at its front, absorbs 1.5 by direct transitions. With only the radiative loss of a perfect absorber with that gap, a film's efficiency would be 3.7%.", "The order of its spins splits polarisations that the given structure makes alike, so the spread of the onsets is unsure, and the birefringence may owe something to that order.", "The remaining notes are on the crystal's structure and ground state.", "The ground state's band edges weren't searched for again with spin–orbit coupling, so its gap with that may be too wide."]}, "run_times": {"this_property": ["HSE06 single point with band energies (20 atoms, 12 k-points, bands at 6 k-points, spin-polarised): 5.0 min on 32 vCPUs (Intel Xeon).", "PBEsol+U single point (20 atoms, 4 k-points, spin-polarised): 22 s on 4 vCPUs (Intel Xeon).", "HSE06 single point (20 atoms, 12 k-points, spin-polarised): 58 s on 32 vCPUs (Intel Xeon).", "r²SCAN+U+rVV10 single point with independent-particle optics (20 atoms, 64 k-points, 282 bands, k·p interpolation between the k-points, spin-polarised): 8.4 min on 16 vCPUs (Intel Xeon).", "r²SCAN+U+rVV10 single point with independent-particle optics (20 atoms, 64 k-points, 1 k-point for the optics, 59 empty bands, spin-polarised): 3.5 min on 16 vCPUs (Intel Xeon).", "Together these used 6.4 vCPU-hours."]}}